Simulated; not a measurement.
{"formula": "Mo2Pd4Pt3", "space_group": "P-1", "property": "orbital make-up of the electronic states", "method": {"name": "r²SCAN, with Löwdin's projections of the states", "program": "our DFT code", "known_error": "In our tests on 61 crystals, our DFT code and VASP agreed within 0.05 eV on a centre and 1 point on a share nine times in ten, but another choice of orbitals often changes a share by 10 to 60% of itself, and typically moves a centre by 0.1 eV, or by 0.3 for an early metal's d and 0.7 for a metal's p."}, "notes": ["Our DFT code projects the states on free atoms' orbitals, made orthogonal by Löwdin's method, and our own script averages over energy, so counts and shares are approximate.", "A shell's centre is the mean energy of the middle 80% of its filled states, over all its element's atoms, and its marks are the means around their 10% and 90% points. Its count includes its share of the bonds, so a formally empty shell has one too.", "Energies are from the Fermi level, and states are counted down to −12 eV, or −17 for Mo 4d. A shell may have gaps between its marks, so its centre is a mean and needn't be a level. Weight in a distant band can pull a mark far out, and the centre too.", "Densities of states are of both spins, and are converged to about 5%, except beside narrow peaks and in dips. Those at the Fermi level are averaged over about 0.1 eV, so beside a steep edge they take in its tail.", "The rest of the states lies in shells that aren't named, such as most elements' outer s, or in no orbital, as between the atoms. Most metals' empty p shells aren't projected on, so their neighbours' counts and shares take in part of that weight.", "These states are calculated without spin–orbit coupling, which would split Pt 5d."], "structure": {"cell": {"a": 4.803, "b": 4.831, "c": 6.131, "alpha": 82.74, "beta": 75.09, "gamma": 80.61}, "sites": [["Mo", "2i", 0.4459, 0.8994, 0.2157], ["Pd", "2i", 0.2289, 0.4436, 0.1148], ["Pd", "2i", 0.3364, 0.6628, 0.6674], ["Pt", "1a", 0, 0, 0], ["Pt", "2i", 0.117, 0.2126, 0.5607]], "relaxed_in": "r²SCAN", "starting_structure": "a calculated one from the Alexandria database"}, "values": {"filled_shells": {"Mo 4d": {"electrons_per_atom": 5.1, "centre_eV": -2.87, "lower_mark_eV": -5.8, "upper_mark_eV": -0.4}, "Pd 4d": {"electrons_per_atom": 9.2, "centre_eV": -3.21, "lower_mark_eV": -5.5, "upper_mark_eV": -1.0}, "Pt 5d": {"electrons_per_atom": 8.9, "centre_eV": -3.66, "lower_mark_eV": -5.8, "upper_mark_eV": -1.1}}, "states_at_the_fermi_level_per_eV_per_atom": 0.71, "mean_states_per_eV_per_atom_in_ranges_from_the_fermi_level": {"−1.5 to 0 eV": 1.05, "−0.3 to 0 eV": 0.78, "0 to 0.3 eV": 0.75, "0 to 1.5 eV": 0.76}, "shares_at_the_fermi_level_percent": {"Mo 4d": 34, "Pd 4d": 27, "Pt 5d": 25, "the rest": 14}, "states_at_the_fermi_level_per_eV_per_atom_of_its_element": {"Mo 4d": 1.1, "Pd 4d": 0.44, "Pt 5d": 0.53}}, "ground_state": {"method": "r²SCAN", "program": "our DFT code", "energy_above_hull_meV_per_atom": 62, "magnetic_order": "none"}, "notes_on_the_results": {"notes": ["Within 1.5 eV of the Fermi level the density of states, per eV and atom and averaged over about 0.1 eV, is highest (1.20) at the lower end of that range. Within 1.5 eV of the Fermi level it is lowest (0.59) at +0.50 eV."]}, "run_times": {"this_property": ["Our DFT code, r²SCAN single point with density of states (9 atoms, 384 k-points, 2,156-point k-mesh for the density of states): 64 s on 16 vCPUs (AMD EPYC)."]}}